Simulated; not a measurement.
{"material": "amorphous Si₄₀Se₆₀", "nominal_atomic_percent": {"Se": 60.0, "Si": 40.0}, "how_its_cells_were_made": "A learned potential (a NEP) cooled 6 melts of about 100 atoms (starting temperature 1200 K) at 0.7 K/ps, under 0.3 GPa, and another, PET-MAD, annealed them. VASP, in r²SCAN+rVV10 without spin, then relaxed each glass's atoms and volume at 0 K. The melts were cooled under a load, which was chosen to bring six trial glasses near their measured densities. So fast a quench leaves more disorder than a real glass has, and the composition may really crystallise or unmix.", "cell": "Number 2 of 6. One cell's values scatter about the glass's.", "atoms_in_the_cell": {"Se": 60, "Si": 40}, "structure": {"method": "A learned potential's quench, last relaxed in r²SCAN+rVV10 by our DFT code.", "cubic_cell_side_angstrom": 14.77, "positions_angstrom": {"Se": [[8.76, 14.69, 14.73], [8.16, 0.89, 7.14], [12.35, 6.26, 2.84], [2.09, 13.44, 7.54], [4.78, 6.93, 1.33], [6.39, 1.87, 4.02], [3.05, 3.09, 11.1], [0.64, 2.98, 0.13], [0.37, 13.46, 14.13], [6.0, 0.87, 12.27], [6.56, 3.63, 10.18], [10.95, 10.74, 10.17], [12.07, 5.02, 6.12], [4.97, 11.26, 13.0], [4.98, 4.16, 13.69], [9.18, 11.68, 13.09], [2.86, 13.68, 11.46], [11.81, 1.72, 8.19], [1.5, 1.02, 3.29], [0.61, 10.76, 5.53], [4.73, 0.64, 8.72], [5.09, 7.39, 12.39], [0.88, 9.89, 9.05], [13.24, 12.63, 7.55], [9.52, 4.34, 8.53], [1.23, 6.5, 1.34], [14.14, 12.57, 10.86], [2.09, 9.72, 14.4], [11.07, 12.26, 1.51], [0.92, 2.73, 7.97], [9.95, 2.83, 4.46], [14.69, 7.66, 5.99], [4.18, 11.79, 5.46], [9.32, 1.1, 10.62], [6.9, 9.79, 7.14], [6.35, 9.8, 3.22], [13.19, 1.46, 5.2], [13.11, 4.94, 9.75], [11.23, 11.32, 4.96], [4.3, 11.04, 9.14], [12.77, 10.45, 13.62], [3.62, 8.14, 6.78], [14.26, 13.13, 3.62], [1.76, 6.34, 9.13], [14.61, 1.39, 11.42], [9.75, 6.93, 14.47], [7.79, 4.94, 2.13], [3.54, 3.96, 2.43], [3.85, 12.24, 1.83], [13.23, 6.61, 13.87], [14.01, 9.29, 1.97], [11.73, 14.12, 12.9], [0.81, 4.37, 4.64], [10.9, 3.75, 12.76], [7.63, 12.71, 9.65], [2.81, 8.89, 3.41], [3.79, 1.11, 0.36], [7.52, 9.35, 10.8], [7.5, 9.18, 14.63], [8.65, 13.93, 3.79]], "Si": [[11.91, 4.37, 1.6], [13.41, 11.95, 5.37], [11.75, 4.01, 8.16], [6.54, 10.78, 9.16], [10.77, 9.84, 12.49], [4.92, 3.02, 0.9], [0.18, 4.85, 8.39], [4.63, 10.16, 7.04], [8.99, 11.41, 10.92], [4.09, 10.56, 0.26], [2.68, 14.64, 9.4], [9.59, 2.05, 8.54], [1.52, 1.81, 9.96], [8.74, 3.45, 13.57], [4.25, 10.68, 3.46], [8.75, 2.06, 0.71], [12.6, 14.68, 3.61], [5.85, 6.21, 14.22], [0.67, 14.08, 11.97], [10.99, 14.21, 0.28], [14.56, 2.5, 3.73], [8.45, 1.2, 4.84], [4.98, 2.01, 10.55], [8.04, 5.46, 14.64], [5.64, 9.02, 1.19], [7.69, 2.32, 11.69], [1.45, 8.1, 7.66], [13.64, 2.8, 1.56], [12.12, 1.01, 1.63], [0.55, 11.68, 7.62], [14.3, 5.41, 6.23], [11.38, 5.35, 14.34], [13.8, 7.11, 1.3], [1.43, 8.75, 1.59], [6.96, 2.78, 1.98], [13.34, 12.52, 13.01], [6.2, 9.35, 12.77], [2.26, 2.27, 1.58], [10.49, 2.59, 2.23], [10.81, 13.17, 3.64]]}}, "density": {"method": "The volume that VASP's r²SCAN+rVV10 gave after the learned potential's quench.", "known_error": "It was about 4% under the measured density in 32 chalcogenide glasses and films.", "g_per_cm3": 3.02}, "thermal_conductivity": {"method": "Calculated by the harmonic theory of Allen and Feldman, in r²SCAN+rVV10 without spin, by our plane-wave PAW DFT code. That relaxed the cell's atoms again at its volume, to 0.003 eV/Å, and found its force constants by perturbation theory, at 300 eV and Γ. They were interpolated to 4×4×4 wavevectors, with the long-ranged forces of the Born charges. A mode's diffusivity sums its couplings to the others by the heat flux, and we gave that sum's delta function a Gaussian's standard deviation of 0.54 meV, which is four spacings of the lower half of the modes. The modes have Bose–Einstein statistics, and the structure is frozen at every temperature. Anharmonicity, the long free paths of sound waves, any electrons' heat and a film's interfaces are left out.", "known_error": "It usually reads low, and it failed its check on changes. For about 35 chalcogenide glasses and films at room temperature, it gave a median of about 0.75 of the measured value, and 0.6 to 1.15 for eight in ten. Most bulk selenides read about 0.7, as did Ge₂Sb₂Te₅, the best-measured film, while one laboratory's films and two Te-rich glasses mostly read high. It followed the changes among bulk Ge–Ga–Se glasses, but among like tellurides it did worse than assuming none. Other temperatures are unchecked, and many such glasses soften or crystallise below 600 K.", "at_300_k_w_per_m_k": 0.164, "along_x_y_and_z_at_300_k_w_per_m_k": [0.21, 0.129, 0.154], "by_temperature_w_per_m_k": {"100 K": 0.128, "150 K": 0.144, "200 K": 0.154, "250 K": 0.16, "300 K": 0.164, "400 K": 0.169, "500 K": 0.171, "600 K": 0.173}}, "dielectric_response": {"method": "Perturbation theory in r²SCAN+rVV10 by our DFT code, on one shifted k-point, with the ions' part from the harmonic modes at Γ. One soft mode can dominate that part in a cell.", "known_error": "These weren't checked against measurements, and defect levels in a quenched cell's gap can inflate them. In 99 chalcogenide cells the electronic constant was a median 6% above that of a method in VASP, and the static one 9%.", "electronic_dielectric_constant": 4.7, "static_dielectric_constant": 6.09, "mean_born_charges_e": {"Se": -1.18, "Si": 1.77}}, "run_times": ["r²SCAN+rVV10 relaxation, perturbation theory with a field and Allen–Feldman sums in our DFT code (100 atoms): 901 s on 16 vCPUs (AMD EPYC)."]}